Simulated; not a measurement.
{"formula": "BaMg4Ag2Zn", "space_group": "R-3m", "property": "relaxed structure and formation energy", "method": {"name": "r²SCAN", "program": "dft", "known_error": "On alloys and other crystals with few anions or none in our tests, it missed measured formation enthalpies by 0.05 eV per atom and volumes by 1.5% on average. Its competing phases and elements may have used any of our builds. Put on one zero, their energies agreed within 0.13 meV per atom in nine of ten, but about one magnetic run in fifty ended in another state."}, "notes": ["A learned potential took the relaxation's first steps, and DFT finished it. No distortion of lower symmetry was looked for, except any that an order of spins or orbitals brings, so the crystal may be unstable against one.", "The hull is built from a list of measured and predicted phases of these elements, in the same method. Most of those were relaxed by a learned potential and then loosely by DFT, which in a few left the potential's cell as it was.", "In our tests the cohesive energies of 22 transition metals missed by 0.4 eV per atom on average, and a compound carries its elements' errors in proportion.", "The states at the Fermi level are averaged over about 0.1 eV.", "A label such as Mg1 counts that element's sites, in the structure's order.", "The formation energy is relative to bcc Ba, hcp Mg, fcc Ag and hcp Zn.", "Our list of phases has no other structure of this formula, so none was compared."], "caution": "Some of these results are doubtful; see the notes after them.", "structure": {"cell": {"a": 4.652, "c": 31.376}, "sites": [["Ba", "3a", 0, 0, 0], ["Mg", "6c", 0, 0, 0.1372], ["Mg", "6c", 0, 0, 0.4141], ["Ag", "6c", 0, 0, 0.2336], ["Zn", "3b", 0, 0, 0.5]], "relaxed_in": "r²SCAN", "before_relaxation": {"source": "a calculated one from the Alexandria database", "space_group": "R-3m", "cell": {"a": 4.713, "c": 30.958}, "sites": [["Ba", "3a", 0, 0, 0], ["Mg", "6c", 0, 0, 0.1365], ["Mg", "6c", 0, 0, 0.4124], ["Ag", "6c", 0, 0, 0.2352], ["Zn", "3b", 0, 0, 0.5]]}}, "values": {"formation_energy_eV_per_atom": -0.107, "energy_above_hull_meV_per_atom": 91, "cohesive_energy_eV_per_atom": 2.12, "band_gap_eV": 0.0, "states_at_fermi_level_per_eV_per_atom": 0.32, "unenhanced_sommerfeld_coefficient_mJ_per_K2_per_mol_of_atoms": 0.75, "density_g_per_cm3": 4.37, "volume_Å3_per_atom": 24.5, "magnetic_order": "antiferromagnetic", "kind_of_order_is_decided_in_this_method": true, "net_moment_μB_per_formula_unit": 0.0, "dimensions_of_bonding": 3, "is_polar": false, "nearest_neighbours_Å": {"Mg–Zn": 2.7, "Mg–Ag": 2.75, "Ba–Mg": 3.69}, "neighbours": {"Ba": "6 Mg at 3.69 Å, 6 Ag at 4.12 Å and 6 Ba at 4.65 Å [2 more Mg at 4.31 Å]", "Mg1": "3 Zn at 2.84 Å, 4 Ag (3 at 2.93 and 1 at 3.02 Å) and 6 Mg (3 at 3.22 and 3 at 3.26 Å)", "Mg2": "1 Zn at 2.70 Å, 3 Ag at 2.75 Å, 3 Mg at 3.22 Å and 3 Ba at 3.69 Å", "Ag": "7 Mg (3 at 2.75, 3 at 2.93 and 1 at 3.02 Å), 3 Zn at 3.41 Å and 3 Ba at 4.12 Å", "Zn": "8 Mg (2 at 2.70 and 6 at 2.84 Å) [cube]"}, "lowest_mixture_of_other_formulas": [{"formula": "BaMg4Ag2", "space_group": "P4_2/mnm", "share_of_atoms": 0.75, "formation_energy_eV_per_atom": -0.191, "structure_is_from": "Alexandria"}, {"formula": "BaMg4Zn9", "space_group": "I4/mcm", "share_of_atoms": 0.125, "formation_energy_eV_per_atom": -0.204, "structure_is_by_analogy": true}, {"formula": "MgAg", "space_group": "Pm-3m", "share_of_atoms": 0.071, "formation_energy_eV_per_atom": -0.211, "structure_is_from": "the Materials Project"}, {"formula": "BaZn5", "space_group": "Cmcm", "share_of_atoms": 0.054, "formation_energy_eV_per_atom": -0.26, "structure_is_from": "the Materials Project"}], "energy_above_that_mixture_meV_per_atom": 91}, "notes_on_the_results": {"notes": ["Only some starts reach its moments, and DFT often gives such a metal moments that the real one lacks, so this one's may not be real."]}, "run_times": {"relaxation_and_ground_state": ["The learned potential PET-MAD, first guess at the structure, which DFT may not use (8 atoms): 10 s on 4 vCPUs (AMD EPYC).", "r²SCAN single point, 6 runs (8 atoms): from 15 s (200 k-points, light settings) to 42 s (200 k-points, spin-polarised, light settings) on 4 vCPUs (Intel Xeon), summing to 2.8 min.", "r²SCAN single point, 8 runs (spin-polarised): from 14 s (16 atoms, 100 k-points, light settings) to 53 s (16 atoms, 289 k-points) on 16 vCPUs, summing to 4.5 min.", "r²SCAN relaxation (8 atoms, 242 k-points, 6 steps): 18 s on 16 vCPUs (Intel Xeon).", "r²SCAN single point with band energies (16 atoms, 289 k-points, bands at 88 k-points, spin-polarised): 1.8 min on 16 vCPUs (Intel Xeon).", "Together these used 2.0 vCPU-hours."]}}